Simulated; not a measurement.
{"formula": "LiNb6Cl19", "space_group": "Pmma", "property": "point defect", "of": {"defect": "Nb vacancy", "site": ["Nb", "4j", 0.1893, 0.5, 0.2832]}, "method": {"name": "HSE06 supercell at one k-point, with the atoms held where r²SCAN+rVV10 left them after a search in PBEsol, and corrected for its size", "program": "VASP 6.6.1, with our DFT code for the band gap and the permittivities, and pydefect 0.10.1 for the correction"}, "notes": ["Charges from +3 to −3 were calculated, in a supercell of 104 atoms whose images lie 9.3 Å apart. There, at one mean-value k-point, away from Γ, VASP relaxed 17 defect structures with PBEsol, and then, with r²SCAN+rVV10, the best at each charge that the defect held. A relaxation stops, often at its first step in the second functional, once it is predicted to gain under 4 meV more in the first or 8 meV in the second, and that gain is counted. One that runs out of steps may have up to 50 meV left. The size correction (after Kumagai and Oba) uses a static permittivity of 4.1 to 7.5 by axis. Of two sites it is on the one that is lowest at a charge of +1, by 1.44 eV in PBEsol. Its other charges were started only there, and on another site its levels may differ.", "Each charge's spin was chosen at a k-point that splits degenerate levels, and in PBEsol unless another came close there, so a higher one may be the true one."], "caution": "Some of these results are doubtful; see the notes after them.", "structure": {"cell": {"a": 28.051, "b": 6.772, "c": 6.411}, "sites": [["Li", "2a", 0, 0, 0], ["Nb", "4j", 0.1893, 0.5, 0.2832], ["Nb", "8l", 0.1057, 0.2879, 0.1561], ["Cl", "2f", 0.25, 0.5, 0.5806], ["Cl", "4i", 0.0557, 0, 0.3099], ["Cl", "4i", 0.1534, 0, 0.0119], ["Cl", "4j", 0.0505, 0.5, 0.3373], ["Cl", "4j", 0.1547, 0.5, 0.9345], ["Cl", "4k", 0.25, 0.2619, 0.1356], ["Cl", "8l", 0.0552, 0.2539, 0.8573], ["Cl", "8l", 0.1507, 0.2456, 0.4795]], "relaxed_in": "r²SCAN+rVV10", "starting_structure": "a measured one from the Crystallography Open Database"}, "values": {"host_band_gap_eV": 1.68, "stable_charges": [0, -1], "further_charges_may_be_stable": true, "transition_levels": [{"charges": "0/-1", "above_valence_band_eV": 1.24, "below_conduction_band_eV": 0.44}]}, "ground_state": {"method": "r²SCAN+rVV10", "program": "our DFT code", "energy_above_hull_meV_per_atom": 0, "magnetic_order": "none"}, "notes_on_the_results": {"notes": ["VASP then ran HSE06 on three of the defect's structures and on the perfect cell, with the atoms held. Those are the states that were stable in r²SCAN or might become so, and the hybrid hasn't tested any other charge. The valence-band top is the perfect cell's highest level, moved by r²SCAN's step from its k-point to the true top, and the gap of 1.7 eV is HSE06's by our DFT code.", "A charge of +1 isn't counted, since its last carriers may belong to the host, and stay near the defect only in so small a cell. But it may be a real state of the defect.", "As the Fermi level rises through the gap, the defect's charge seems to go from +1 to 0, then −1. (+1/0) isn't settled, and came out 0.47 eV above the valence-band top and 1.21 eV below the conduction-band bottom. (0/−1) lies 1.24 eV above the valence-band top and 0.44 eV below the conduction-band bottom.", "Counting from the valence-band top, the study from r²SCAN+rVV10's energies, in the same gap, has (0/−1) at 1.09 eV.", "At a charge of +1, its 6 nearest Cl (at first 2.39 to 2.56 Å away) move by up to 0.2 Å outwards and 0.3 Å inwards, and its 2 nearest Nb (at first 2.87 Å away) move about 0.05 Å outwards. At a charge of 0, with one unpaired electron and 89% of the atoms' spin on three Nb, its 6 nearest Cl (at first 2.39 to 2.56 Å away) move by up to 0.1 Å outwards and 0.3 Å inwards, and its 2 nearest Nb (at first 2.87 Å away) move about 0.05 Å outwards. At a charge of −1, with two unpaired electrons and 88% of the atoms' spin on five Nb, its 6 nearest Cl (at first 2.39 to 2.56 Å away) move by up to 0.2 Å outwards and 0.3 Å inwards, and its 2 nearest Nb (at first 2.87 Å away) move about 0.05 Å outwards.", "The study in r²SCAN has these doubts, which the hybrid hasn't tested. Two or more of the vacancy's holes can bond the anions around it in many ways, and the search began from few of those. In our tests on cations' vacancies a wider one lowered some states by over 1 eV, and changed the stable charges of 25 of 38, mostly by adding a positive one low in the gap. So at the charges that hold that many holes the energy may be too high, and a stable charge or a level may be missing or wrong.", "The remaining notes are on the crystal's structure and ground state.", "At its size, the gap in r²SCAN+rVV10 is typically 20 to 40% too narrow, by our tests, and can be under half the real one."], "on_the_method": {"known_error": "This sort of defect wasn't checked systematically, but donors' levels deeper than 0.1 eV were 0.3 eV from measured ones on average, and anion vacancies' 0.5 eV."}}, "run_times": {"this_property": ["Our DFT code, r²SCAN single point, 2 runs (52 atoms): 12 s (12 k-points) and 36 s (32 k-points) on 16 vCPUs (AMD EPYC).", "Our DFT code, r²SCAN single point with band energies, 4 runs (52 atoms): from 22 s (25 k-points, bands at 4 k-points) to 43 s (24 k-points, bands at 62 k-points) on 16 vCPUs, summing to 2.3 min.", "Our DFT code, HSE06 single point with band energies (52 atoms, 9 k-points, bands at 2 k-points): 10 min on 32 vCPUs (Intel Xeon).", "Our DFT code, r²SCAN DFPT Γ-point phonons, permittivity and Born charges with their ground state (52 atoms, 24 k-points, further k-points of its own for the field's response): 15 min on 16 vCPUs (Intel Xeon).", "pydefect, finite-size charge corrections, 21 runs: 2 to 4 s each on 4 vCPUs, summing to 68 s.", "Its runs, timed or not, include those on the perfect crystal, and the semilocal search for the defect's structures."]}}